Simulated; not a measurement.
{"film": "amorphous In–Ga–Zn oxide (In:Ga:Zn = 1:3:2)", "defect": "one H in an oxygen vacancy", "series": "Single H atoms in oxygen vacancies in amorphous In–Ga–Zn oxide (In:Ga:Zn = 1:3:2), from site to site", "method": "Plane-wave PAW DFT in our DFT code, at the one k-point (¼, ¼, ¼) and at the film's own fixed lattice. r²SCAN found the structures, with the middle of a smooth cutoff at 330 eV in the searches and then at 540 eV. HSE06, DD-PBE0 and HISS are single points at those structures, at 510 eV. DD-PBE0 has 1/ε∞ = 0.294 of exact exchange, by the film's calculated ε∞, and HISS is a double range-separated hybrid. An even number of electrons was relaxed without spin, and then tested for a lower magnetic state in r²SCAN, but in the hybrids only at saddles with a narrow gap. \"HSE06, relaxed\" is no single point, but has each structure converged again in HSE06. At each charge DFT relaxed starting structures about the site, and for a full shell that stayed there a learned potential proposed more. The lowest form at the site was taken, which needn't be the lowest in the cell. Where hops were searched, it then settled, step by step, into any lower minimum that it reaches with its electrons kept, either over less than 0.2 eV or, if that minimum is no hop away, by a way no higher than its lowest hop. Values are for the settled form unless they say otherwise. Only forms with the H on metal were searched, and a hydroxyl beside trapped electrons may lie lower. Further electrons count as the defect's if a metal within 4.2 Å of the H has a good share of them, so their trap may be a new bond beside it. Some starts at −1 moved metals or an O by 1 to 3 Å to make room for one, and how fast such a form arises is unknown. The learned potential followed up only the first round of those starts, and only where that gave a new or lower form. A formation energy has the Fermi level at the conduction edge, counts O from ½O₂ and H from ½H₂ at rest, and has Kumagai and Oba's correction for a charge's images. A level (q/q′) is the Fermi level at which those charges tie. Levels are counted from the same method's conduction edge in the perfect cell, with its atoms at rest, so a negative one is in the gap and a positive one in the band. That edge is at Γ, from a 2×2×2 mesh. Electrons that spread over more than a quarter of the atoms are the band's, and give no value. Atoms' shares and charges, lengths and harmonic wavenumbers are r²SCAN's. A free energy adds the ideal gas and three modes for each atom that comes or goes, and no other change in the film's vibrations or edges. To see whether the glass itself had relaxed, each full shell's form was undone, with any missing O put back in the best of up to 25 holes. A form one hop away wasn't, and may include such a gain. It's the end of one of the lowest few hops, and others may end lower. In, Ga and Zn count as bonded to O within 2.65, 2.35 and 2.5 Å, and to H within 2.45, 2.2 and 2.25. A bond to O is broken or made if it passes that by 0.15 Å on both sides. Coordinates are in Å from the O, the vacant site, the H or the middle of two H.", "film's_making": "The film is modelled by 8 cubic, periodic and stoichiometric cells of 168 atoms, with no surface and no hydrogen of their own. A learned potential cooled each from a melt, at 10 K/ps from 1,900 to 700 K, at no pressure. r²SCAN relaxed the cells to zero pressure, though a cube keeps a shear stress of about 1 GPa, and aged them: it put a vacancy (neutral, and +2) or a proton at each O, or a hydride beside each metal atom, relaxed, undid that and relaxed again, and kept any form that was over 0.04 eV lower with no O–O or metal–metal bond. A wider search can still find lower ones. A sputtered or ALD film isn't made so, and its structure may differ.", "known_errors": "At 34 sites r²SCAN's search was repeated with twice the effort and another seed. Of their 60 forms, 49 kept their energy within 0.05 eV. Seven came out lower, by up to 0.4 eV (about 30% of r²SCAN's gap), and four higher, by up to 0.75. Forms in five compositions were relaxed again in cells eight times as large, in r²SCAN at the lower cutoff and with no new search. Some bare vacancies then gave their electrons to the band, and fell by 0.4 to 1.5 eV (30% of r²SCAN's gap or more), so the small cell can hold forms that a film wouldn't. They were all three neutral ones whose filled level lay within 0.3 eV of the conduction edge, three of 13 from there to 0.7, and seven of nine at +1 within 0.6, but none of 13 deeper forms. With electrons kept at the defect, 39 levels moved by 0.05 eV (root mean square; 4% of that gap), and 81 formation energies by 0.06, but 20 others, in which more than five atoms move over 0.5 Å, by 0.18 (15%). At the same structures, 16 r²SCAN levels differed in VASP by 0.04 eV, and 40 formation energies by 0.07 (root mean squares; 3 and 5% of the gap). From each method's conduction edge, 29 levels lay on average 0.57 eV higher in r²SCAN than in the RPA with G₀W₀'s edge, and 0.40 higher in HSE06 (19 and 14% of G₀W₀'s gap). DD-PBE0's and HISS's differed from the RPA's by 2 and 5% of it (root mean squares), though their gaps are 17% wider. Those tests were made before starts that rearrange the film were added at −1. With about twice the starts, that form's energy then stayed within 0.05 eV at 11 of 16 sites, fell at two, by up to 0.7 eV (about half of r²SCAN's gap), and rose at three, by up to 0.5. In cells eight times as large, 20 forms with two electrons trapped beside one H were relaxed again too. Five of the nine whose filled level lay over r²SCAN's conduction edge or within 0.3 eV of it gave them to the band, but none of 11 deeper ones. With their electrons kept, their levels moved by 0.05 eV (root mean square; 3% of r²SCAN's gap). ", "lab_check": "We found no measured thermodynamic level or formation energy of this defect in an amorphous film, so those and their trends with composition are unchecked. In crystalline ZnO, r²SCAN makes H on an O site a shallow donor, as is observed. Five of hydrogen's harmonic wavenumbers in crystalline ZnO and In₂O₃ were 5.3% from measured ones in r²SCAN (root mean square, with the stretches' anharmonicity taken out), which just misses our bar of 5%. This defect's two were 8% low and 5% high. HSE06's gap of amorphous InGaZnO₄ is 21% under measured ones, and DD-PBE0's and HISS's are 8 to 9% over.", "cell": {"atoms": "In12 Ga36 Zn24 O96", "side_Å": 12.81, "film's_density_g/cm³": 5.48}, "site": "cell 2, site 85 (GaZn3), an O that was chosen at random, apart from its cell's others", "that_O_in_the_perfect_film": {"its_metals_(and_how_many_O_each_has)": "Ga at 1.82 Å (4 O), Zn at 1.99 Å (5 O), Zn at 2.00 Å (5 O), Zn at 2.02 Å (6 O)", "Bader_charge_e": -1.3, "electron's_potential_energy_over_the_mean_at_O_eV": 0.39, "atoms_within_3.5_Å_xyz": "O 0.00 0.00 0.00; Ga -0.69 1.33 -1.04; Zn 1.41 0.44 1.34; Zn -1.41 -1.12 0.86; Zn 1.35 -0.68 -1.35; O 0.32 -1.50 2.25; O 0.83 1.45 -2.16; O -2.68 0.23 0.62; O 2.80 0.34 -0.28; O -0.33 -1.45 -2.52; O -0.89 2.84 0.05; O -0.85 -2.86 0.09; O 0.66 2.03 2.15; O 2.04 -2.25 -0.17; Ga 0.78 -2.80 1.03; O -2.32 0.98 -1.99"}, "cell's_gap_eV": {"r²SCAN": 1.63, "HSE06": 2.78, "DD-PBE0": 3.92, "HISS": 3.7, "HSE06, relaxed": 2.83}, "calculated_static_permittivity_in_the_correction": 11.3, "charges": [{"charge": "+1", "starting_structures": "26", "hydrogen_is": "H on metal", "hydrogen": [{"nearest_O_Å": 2.562, "its_metals": "Ga at 1.62 Å (3 O), Zn at 2.16 Å (5 O), Zn at 2.18 Å (4 O)", "Bader_charge_e": -0.47}], "from_the_chosen_site_Å": 0.14, "film's_change": {"furthest_move": "Zn by 0.29 Å"}, "atoms_within_3.5_Å_xyz": "H 0.00 0.00 0.00; Ga -0.62 1.19 -0.91; Zn 1.47 -0.72 -1.41; Zn 1.55 0.33 1.49; Zn -1.53 -1.34 0.98; O -2.46 0.23 0.66; O 0.91 1.29 -2.05; O 0.37 -1.42 2.17; O 2.76 0.26 -0.17; O -0.75 2.74 0.14; O -0.22 -1.47 -2.43; O -0.77 -2.89 0.13; O 0.75 1.87 2.24; O 2.06 -2.26 -0.18; O -2.23 0.92 -1.91; Ga 0.87 -2.83 1.07; Ga -1.07 2.56 2.13", "H's_wavenumbers_cm⁻¹": [1656, 898, 651], "formation_energy_eV": {"r²SCAN": 3.18, "HSE06": 3.3, "DD-PBE0": 3.84, "HISS": 4.0, "HSE06, relaxed": 3.32}, "of_which_the_images'_correction_in_r²SCAN_eV": 0.14, "to_add_for_a_free_energy_eV": {"for its H, against 0.05 bar of H₂": {"100 °C": 0.31, "250 °C": 0.43}, "note": "Those two gases can't be in equilibrium together. In H₂, water sets a far lower potential for O, which wasn't calculated."}}, {"charge": "0", "starting_structures": "11, of which 7 gave electrons to the conduction band", "hydrogen_is": "H on metal", "hydrogen": [{"nearest_O_Å": 2.438, "its_metals": "Ga at 1.61 Å (4 O), Zn at 1.97 Å (4 O), Zn at 2.09 Å (5 O)", "Bader_charge_e": -0.45}], "trapped_electrons": {"of_the_highest_filled_level": "Ga with 3 O has 31% (and gains 0.51 e), Zn with 3 O has 13% (and gains 0.17 e)", "closest_of_those_metals": "Ga–Zn at 2.81 Å, against 3.56 in the perfect film"}, "from_the_chosen_site_Å": 0.12, "film's_change": {"furthest_move": "O by 1.12 Å", "move_over_0.5_Å": "5 O, 2 Zn and 2 Ga", "bonds_broken": "2 Ga–O and 4 Zn–O", "bonds_made": "1 In–O, 5 Ga–O and 3 Zn–O"}, "trapped_electrons'_Kohn–Sham_level_eV": {"r²SCAN": -0.62, "HSE06": -1.28, "DD-PBE0": -2.32, "HISS": -1.96, "HSE06, relaxed": -1.26}, "formation_energy_eV": {"r²SCAN": 4.46, "HSE06": 4.44, "DD-PBE0": 4.54, "HISS": 4.92, "HSE06, relaxed": 4.44}}, {"charge": "−1", "starting_structures": "117, of which 66 gave electrons to the conduction band, 4 trapped their charge elsewhere in the film and 3 went to another place or bonding", "hydrogen_is": "H on metal", "hydrogen": [{"nearest_O_Å": 2.443, "its_metals": "Ga at 1.60 Å (3 O), Zn at 2.08 Å (5 O), Zn at 2.10 Å (4 O)", "Bader_charge_e": -0.45}], "trapped_electrons": {"of_the_highest_filled_level": "Ga with 3 O has 25% (and gains 0.78 e), Zn with 3 O has 18% (and gains 0.39 e)", "closest_of_those_metals": "Ga–Zn at 2.41 Å, against 3.56 in the perfect film"}, "from_the_chosen_site_Å": 0.1, "film's_change": {"furthest_move": "O by 1.15 Å", "move_over_0.5_Å": "6 O, 1 Zn and 2 Ga", "bonds_broken": "2 Ga–O and 4 Zn–O", "bonds_made": "1 In–O, 5 Ga–O and 3 Zn–O"}, "atoms_within_3.5_Å_xyz": "H 0.00 0.00 0.00; Ga -0.75 1.11 -0.87; Zn 1.27 -0.80 -1.44; Zn 1.47 0.29 1.48; O -2.38 0.03 0.53; Zn -1.52 -1.67 0.99; O 0.34 -1.53 1.92; O 0.81 1.26 -2.04; O 2.62 0.00 -0.17; O -0.41 -1.46 -2.44; O -0.89 2.76 0.06; O 0.70 1.94 2.09; O 1.14 -2.75 -0.63; O -2.32 0.92 -1.95; Ga 1.72 -2.71 1.18", "H's_wavenumbers_cm⁻¹": [1739, 960, 629], "trapped_electrons'_Kohn–Sham_level_eV": {"r²SCAN": -0.48, "HSE06": -1.14, "DD-PBE0": -2.14, "HISS": -1.71, "HSE06, relaxed": -1.16}, "formation_energy_eV": {"r²SCAN": 4.34, "HSE06": 4.07, "DD-PBE0": 3.71, "HISS": 4.24, "HSE06, relaxed": 4.03}, "of_which_the_images'_correction_in_r²SCAN_eV": 0.06, "to_add_for_a_free_energy_eV": {"note": "Those two gases can't be in equilibrium together. In H₂, water sets a far lower potential for O, which wasn't calculated."}}], "level_(+1/−1)_from_the_conduction_edge_eV": {"r²SCAN": 0.58, "HSE06": 0.39, "DD-PBE0": -0.07, "HISS": 0.12, "HSE06, relaxed": 0.36}, "stable_charge_at_the_conduction_edge,_before_any_hop": {"r²SCAN": "+1", "HSE06": "+1", "DD-PBE0": "−1", "HISS": "+1", "HSE06, relaxed": "+1"}, "those_methods_agree_on_it": false, "formation_energy_of_this_site's_vacancy_with_no_H,_before_any_settling_elsewhere,_by_charge_eV": {"+2": {"r²SCAN": 3.65, "HSE06": 4.02, "DD-PBE0": 5.08, "HISS": 5.21, "HSE06, relaxed": 4.07}, "0": {"r²SCAN": 3.8, "HSE06": 3.64, "DD-PBE0": 3.75, "HISS": 4.1, "HSE06, relaxed": 3.63}}, "energy_of_filling_it_from_H₂,_for_each_H,_with_electrons_at_the_conduction_edge_eV": {"from charge 0 to +1": {"r²SCAN": -0.61, "HSE06": -0.34, "DD-PBE0": 0.09, "HISS": -0.11, "HSE06, relaxed": -0.31}, "from charge +2 to +1": {"r²SCAN": -0.47, "HSE06": -0.73, "DD-PBE0": -1.25, "HISS": -1.22, "HSE06, relaxed": -0.75}}, "repeats": [{"method": "Exact exchange with RPA correlation in our DFT code, on r²SCAN's orbitals, with a screening cutoff of 200 eV and at the same k-point and structures. The program warns of so coarse a mesh, but in one InGaZnO₄ cell a 2×2×2 one moved a level and two barriers by under 0.01 eV (about 1% of a barrier). The gap and the edge are G₀W₀'s, on r²SCAN, with a 2×2×2 mesh and a screening cutoff of 100 eV, and the images' correction is r²SCAN's.", "cell's_gap_eV": 3.35, "level_(+1/−1)_from_the_conduction_edge_eV": -0.01}], "note_on_the_runs": "A run of rough relaxations has up to four, with the time of all and the steps of the longest.", "run_times": ["rough r²SCAN relaxations of a search, in our DFT code, 15 runs (168 atoms): 31 to 327 s each on 8 vCPUs (AMD EPYC, Intel Xeon).", "relaxations with a learned potential, and not DFT, 2 runs (168 atoms): 6 to 8 s each on one shared H100.", "rough r²SCAN relaxations of a search, in our DFT code, 60 runs (168 atoms): 163 to 2,034 s each on 4 vCPUs (AMD EPYC, AMD EPYC 9755, Intel Xeon).", "r²SCAN relaxation and single point, in our DFT code, 6 runs (168 atoms): 171 to 627 s each on 8 vCPUs (AMD EPYC, AMD EPYC 9755, Intel Xeon).", "single points in HSE06, DD-PBE0, HISS, with the search for lower states, in our DFT code, 3 runs (168 atoms): 40 to 141 s each on one H100.", "HSE06 relaxation and single point, in our DFT code, 4 runs (168 atoms): 20 to 69 s each on one H100.", "single points in HSE06, DD-PBE0, HISS, with the search for lower states, in our DFT code, 2 runs (168 atoms): 41 to 47 s each on one H200.", "HSE06 relaxation and single point, in our DFT code (168 atoms): 26 s on one H200.", "r²SCAN force constants by finite differences, in our DFT code, 3 runs (168 atoms): 217 to 278 s each on 8 vCPUs (AMD EPYC, AMD EPYC 9755, Intel Xeon).", "the molecule O₂ in each method, in our DFT code (2 atoms): 68 s on one H200.", "the molecule H₂ in each method, in our DFT code (2 atoms): 68 s on one H200.", "single point with r²SCAN, then GW, in our DFT code (168 atoms): 34 s on one H200.", "single point with r²SCAN, then the RPA, in our DFT code (168 atoms): 89 s on one H200.", "single point with r²SCAN, then the RPA, in our DFT code (168 atoms): 96 s on one H100.", "single points in r²SCAN, HSE06, DD-PBE0, HISS, with the search for lower states, in our DFT code (168 atoms): 127 s on one H200.", "single points in HSE06, with the search for lower states, in our DFT code (168 atoms): 43 s on one H200."]}